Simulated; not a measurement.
{"formula": "Au8Zn", "space_group": "Immm", "property": "Mössbauer parameters", "of": {"nucleus": "197Au"}, "method": {"name": "r²SCAN", "program": "dft", "known_error": "Those of linear gold(I) were 11 to 38% too small, and those of square-planar gold(III) up to 1.9 mm/s off, most of all where the measured one is near zero."}, "notes": ["Spin–orbit coupling is left out, which can move the gradients at and beside Au. In our tests it moved some heavy elements' by next to nothing, and Bi's in Bi₂Se₃ by over half."], "structure": {"cell": {"a": 4.077, "b": 8.688, "c": 8.721}, "sites": [["Au", "4g", 0, 0.3296, 0], ["Au", "4i", 0, 0, 0.3296], ["Au", "8l", 0, 0.3376, 0.3378], ["Zn", "2a", 0, 0, 0]], "relaxed_in": "r²SCAN", "starting_structure": "a calculated one from the Alexandria database"}, "values": {"sites": {"Au1": {"isomer_shift_mm_per_s": null, "quadrupole_splitting_mm_per_s": 0.55, "Vzz_1e21_V_per_m2": 4.97, "asymmetry": 0.47, "Vzz_axis": "along b (along its bonds to Au and Zn)"}, "Au2": {"isomer_shift_mm_per_s": null, "quadrupole_splitting_mm_per_s": 0.56, "Vzz_1e21_V_per_m2": 5.12, "asymmetry": 0.37, "Vzz_axis": "along c (along its bonds to Au and Zn)"}, "Au3": {"isomer_shift_mm_per_s": null, "quadrupole_splitting_mm_per_s": -0.67, "Vzz_1e21_V_per_m2": -6.28, "asymmetry": 0.23, "Vzz_axis": "at 44° to its shortest bond (to Au)"}}}, "ground_state": {"method": "r²SCAN", "program": "dft", "energy_above_hull_meV_per_atom": 7, "magnetic_order": "none"}, "notes_on_the_results": {"notes": ["The parameters are for atoms at rest. Velocities are for the γ ray of 77.3 keV. The splitting has the sign of eQVzz, for the ground level's tabulated quadrupole moment Q of +547 mb (Stone, IAEA, INDC(NDS)-0833, 2021). A site's number counts its element's sites in the structure's order.", "At Au1 the isomer shift comes out as −0.55 mm/s.", "At Au2 the isomer shift comes out as −0.56 mm/s.", "At Au3 the isomer shift comes out as −0.31 mm/s.", "By Löwdin's projections in the DFT code, Au1's d orbitals hold 9.78 electrons, and dxy + dx²−y² − (dxz + dyz)/2 − dz² is 0.00, with z along the axis of Vzz; Au2's d orbitals hold 9.78 electrons, and dxy + dx²−y² − (dxz + dyz)/2 − dz² is 0.00, with z along the axis of Vzz; Au3's d orbitals hold 9.78 electrons, and dxy + dx²−y² − (dxz + dyz)/2 − dz² is +0.01, with z along the axis of Vzz. These counts move charge from anions to cations, so they compare only between sites with like neighbours, and to about 0.03 electron. A positive imbalance makes Vzz more positive, but uneven p orbitals, which aren't counted, often outweigh it.", "The isomer shift is against a source in Pt, from the density at the nucleus by a straight line that is fitted to the measured shifts of 12 sites. It misses those by nearly a fifth of their range, so the shift isn't given as a value.", "The remaining notes are on the crystal's structure and ground state.", "The crystal's structure is within 0.1 Å of space group I4/mmm.", "The crystal's relaxation began in space group C2/m with 9 atoms in the primitive cell, and ended within 0.03 Å of the higher symmetry of space group Immm."]}, "run_times": {"this_property": ["r²SCAN single point with electric field gradients (9 atoms, 2,560 k-points): 56 s on 16 vCPUs (Intel Xeon).", "r²SCAN single point with electric field gradients on a coarser k-mesh as a check (9 atoms, 1,296 k-points): 45 s on 16 vCPUs (Intel Xeon).", "r²SCAN single point (9 atoms, 600 k-points): 19 s on 16 vCPUs (AMD EPYC).", "Together these used 32 vCPU-minutes."]}}